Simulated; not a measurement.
{"formula": "BaCaZnSe3", "space_group": "Cmcm", "property": "infrared spectrum", "method": {"name": "r²SCAN+rVV10, from the harmonic vibrations at Γ and the Born charges, with the response to a field in r²SCAN", "program": "dft", "known_error": "In our tests of r²SCAN on 200 measured infrared and Raman lines of 41 crystals, half of the frequencies were within 1.6% and nine in ten within 7%, soft ones worst, but no intensity was compared with a measurement."}, "notes": ["By symmetry, the optical modes are 5Ag + 4B1g + B2g + 5B3g, seen in Raman spectra alone; 6B1u + 6B2u + 4B3u, seen in infrared spectra alone; and 2Au, seen in neither.", "Only a few kinds of bond are examined in naming a mode's motion, so it may also stretch others.", "The lines are at their harmonic, transverse frequencies. Stability away from Γ wasn't calculated. Intensities are areas, averaged over directions and for a mole of the formula as it's written. A relative one has the largest as 100, and is null where symmetry forbids the line. Brackets give the direction of the field that is absorbed. Only the main shares of the kinetic energy are given.", "The remaining notes are on the crystal's structure and ground state.", "The gap in r²SCAN+rVV10 is typically 20 to 30% too narrow, by our tests."], "caution": "Some of these results are doubtful; see the notes after them.", "values": {"infrared_active_lines": 16, "strongest_line_cm-1": 146, "its_intensity_km_per_mol": 215, "total_intensity_km_per_mol": 1245, "highest_polar_longitudinal_frequency_cm-1": 260, "lines": [{"frequency_cm-1": 41, "symmetry": "B1u (∥ c)", "relative_intensity": 8, "raman_active": false, "kinetic_energy": "Se 43%, Ba 40%"}, {"frequency_cm-1": 50, "symmetry": "B3g", "relative_intensity": null, "raman_active": true, "kinetic_energy": "Ba 74%, Se 24%"}, {"frequency_cm-1": 55, "symmetry": "B1g", "relative_intensity": null, "raman_active": true, "kinetic_energy": "Ba 55%, Se 30%"}, {"frequency_cm-1": 56, "symmetry": "Ag", "relative_intensity": null, "raman_active": true, "kinetic_energy": "Ba 44%, Se 33%, Zn 23%"}, {"frequency_cm-1": 77, "symmetry": "Au", "relative_intensity": null, "raman_active": false, "kinetic_energy": "Se 79%, Ca 21%"}, {"frequency_cm-1": 85, "symmetry": "B3g", "relative_intensity": null, "raman_active": true, "kinetic_energy": "Se 45%, Zn 41%"}, {"frequency_cm-1": 92, "symmetry": "B3u (∥ a)", "relative_intensity": 8, "raman_active": false, "kinetic_energy": "Ba 63%, Zn 25%"}, {"frequency_cm-1": 92, "symmetry": "B1g", "relative_intensity": null, "raman_active": true, "kinetic_energy": "Zn 49%, Ba 31%, Se 20%"}, {"frequency_cm-1": 96, "symmetry": "B1u (∥ c)", "relative_intensity": 18, "raman_active": false, "kinetic_energy": "Se 53%, Ba 29%"}, {"frequency_cm-1": 98, "symmetry": "B3u (∥ a)", "relative_intensity": 15, "raman_active": false, "kinetic_energy": "Se 54%, Zn 27%"}, {"frequency_cm-1": 105, "symmetry": "B2u (∥ b)", "relative_intensity": 41, "raman_active": false, "kinetic_energy": "Ba 46%, Se 36%, Zn 16%"}, {"frequency_cm-1": 107, "symmetry": "Ag", "relative_intensity": null, "raman_active": true, "kinetic_energy": "Ba 52%, Se 33%"}, {"frequency_cm-1": 110, "symmetry": "B2u (∥ b)", "relative_intensity": 30, "raman_active": false, "kinetic_energy": "Se 50%, Ba 23%"}, {"frequency_cm-1": 112, "symmetry": "B2g", "relative_intensity": null, "raman_active": true, "kinetic_energy": "Se 100%"}, {"frequency_cm-1": 114, "symmetry": "B1u (∥ c)", "relative_intensity": 1, "raman_active": false, "kinetic_energy": "Se 72%"}, {"frequency_cm-1": 119, "symmetry": "B1g", "relative_intensity": null, "raman_active": true, "kinetic_energy": "Se 86%"}, {"frequency_cm-1": 130, "symmetry": "B3g", "relative_intensity": null, "raman_active": true, "kinetic_energy": "Se 93%"}, {"frequency_cm-1": 145, "symmetry": "B1g", "relative_intensity": null, "raman_active": true, "kinetic_energy": "Se 64%, Zn 35%", "motion": "stretches Zn–Se"}, {"frequency_cm-1": 146, "symmetry": "B3u (∥ a)", "relative_intensity": 100, "raman_active": false, "kinetic_energy": "Se 63%, Zn 34%", "motion": "stretches Zn–Se"}, {"frequency_cm-1": 149, "symmetry": "Ag", "relative_intensity": null, "raman_active": true, "kinetic_energy": "Se 96%"}, {"frequency_cm-1": 154, "symmetry": "B2u (∥ b)", "relative_intensity": 4, "raman_active": false, "kinetic_energy": "Se 73%"}, {"frequency_cm-1": 162, "symmetry": "B3g", "relative_intensity": null, "raman_active": true, "kinetic_energy": "Se 97%"}, {"frequency_cm-1": 164, "symmetry": "Ag", "relative_intensity": null, "raman_active": true, "kinetic_energy": "Se 86%"}, {"frequency_cm-1": 179, "symmetry": "Au", "relative_intensity": null, "raman_active": false, "kinetic_energy": "Ca 79%, Se 21%"}, {"frequency_cm-1": 180, "symmetry": "B3u (∥ a)", "relative_intensity": 95, "raman_active": false, "kinetic_energy": "Ca 76%, Se 23%"}, {"frequency_cm-1": 180, "symmetry": "B1u (∥ c)", "relative_intensity": 88, "raman_active": false, "kinetic_energy": "Ca 56%, Se 27%, Zn 18%"}, {"frequency_cm-1": 186, "symmetry": "B2u (∥ b)", "relative_intensity": 5, "raman_active": false, "kinetic_energy": "Se 55%, Ca 33%"}, {"frequency_cm-1": 205, "symmetry": "Ag", "relative_intensity": null, "raman_active": true, "kinetic_energy": "Se 52%, Zn 47%", "motion": "stretches Zn–Se"}, {"frequency_cm-1": 219, "symmetry": "B1u (∥ c)", "relative_intensity": 70, "raman_active": false, "kinetic_energy": "Ca 45%, Se 31%, Zn 24%"}, {"frequency_cm-1": 219, "symmetry": "B2u (∥ b)", "relative_intensity": 70, "raman_active": false, "kinetic_energy": "Ca 65%, Se 18%, Zn 15%"}, {"frequency_cm-1": 229, "symmetry": "B3g", "relative_intensity": null, "raman_active": true, "kinetic_energy": "Zn 57%, Se 41%", "motion": "stretches Zn–Se"}, {"frequency_cm-1": 238, "symmetry": "B1u (∥ c)", "relative_intensity": 19, "raman_active": false, "kinetic_energy": "Ca 57%, Se 24%, Zn 19%"}, {"frequency_cm-1": 250, "symmetry": "B2u (∥ b)", "relative_intensity": 7, "raman_active": false, "kinetic_energy": "Ca 65%, Se 18%, Zn 16%"}]}, "structure": {"cell": {"a": 4.223, "b": 14.039, "c": 10.925}, "sites": [["Ba", "4c", 0, 0.2533, 0.25], ["Ca", "4a", 0, 0, 0], ["Zn", "4c", 0, 0.5368, 0.25], ["Se", "4c", 0, 0.9331, 0.25], ["Se", "8f", 0, 0.3629, 0.5689]], "relaxed_in": "r²SCAN+rVV10", "starting_structure": "a calculated one from the Open Quantum Materials Database"}, "ground_state": {"method": "r²SCAN+rVV10", "program": "dft", "energy_above_hull_meV_per_atom": 16, "magnetic_order": "none"}, "notes_on_the_results": {"notes": ["The second strongest line, at 180 cm⁻¹, is 95% as strong as the strongest, so a small error could make them change places.", "The Born charges, as means over directions and each element's atoms, are 2.81 for Ba, 2.16 for Ca, 1.78 for Zn and −2.25 for Se. A line's dipole needn't follow from the mean Born charges, since their principal values run from 1.47 to 2.68 for Ca, from 1.44 to 2.11 for Zn and from −2.93 to −1.96 for Se."]}, "run_times": {"this_property": ["r²SCAN+rVV10 finite-difference Γ-point phonons with their ground state (12 atoms, 81 k-points): 95 s on 16 vCPUs (AMD EPYC).", "r²SCAN DFPT permittivity and Born charges with their ground state (12 atoms, 81 k-points, further k-points of its own for the field's response): 30 s on 16 vCPUs (AMD EPYC).", "Together these used 33 vCPU-minutes."]}}